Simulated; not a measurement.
{"formula": "La2Co5Si4", "space_group": "Fmmm", "property": "magnetic ground state among collinear orders", "method": {"name": "r²SCAN", "program": "dft", "known_error": "On metals of V to Ni other than oxides and halides in our tests, it told rightly whether a magnet has a net moment or is an antiferromagnet in 82 of 96, made strong magnets' net moments 14% too large on average, and gave moments to 13 of 22 that have no magnetic order. Its competing phases and elements may have used any of our builds. Put on one zero, their energies agreed within 0.13 meV per atom in nine of ten, but about one magnetic run in fifty ended in another state."}, "notes": ["The moments are spins alone, and a site's is that within a sphere whose radius is about 0.4 of its atom's shortest bond.", "A label such as Co1 counts that element's sites, in the structure's order.", "The polarisation is averaged over about 0.1 eV.", "Moments that are too large can reverse the polarisation's sign, as they do in iron.", "r²SCAN puts the magnetic metals Cr, Fe and Co too low in energy beside many of their compounds, so one that has been made can seem unstable, most of all where that element is among its competing phases.", "In our tests r²SCAN made most magnetic metals' net moments too large, a few by over half. A weak moment can be several times too large, and even a large one may not be real."], "caution": "Some of these results are doubtful; see the notes after them.", "values": {"magnetic_order": "ferromagnetic", "kind_of_order_is_decided_in_this_method": true, "net_moment_μB_per_formula_unit": 3.9, "magnetisation_T": 0.26, "site_moments_μB": {"Co1": 0.84, "Co2": 1.12, "Co3": 0.66}, "spin_polarisation_at_fermi_level_percent": 27, "list_of_orders": [{"order": "parallel spins", "energy_meV_per_magnetic_atom": 0}, {"order": "spins opposed in none of the Co2–Co2 pairs at 2.82 Å, half of the Co1–Co2 pairs at 2.86 Å, none of the Co2–Co3 pairs at 3.07 Å and all of the Co2–Co2 pairs at 4.97 Å", "energy_meV_per_magnetic_atom": 23}, {"order": "spins opposed in none of the Co2–Co2 pairs at 2.82 Å, none of the Co1–Co2 pairs at 2.86 Å, half of the Co2–Co3 pairs at 3.07 Å and none of the Co2–Co2 pairs at 4.97 Å", "energy_meV_per_magnetic_atom": 28}, {"order": "spins opposed in all of the Co2–Co2 pairs at 2.82 Å, half of the Co1–Co2 pairs at 2.86 Å, none of the Co2–Co3 pairs at 3.07 Å and all of the Co2–Co2 pairs at 4.97 Å", "energy_meV_per_magnetic_atom": 28}]}, "structure": {"cell": {"a": 5.645, "b": 9.94, "c": 12.281}, "sites": [["La", "8i", 0, 0, 0.3652], ["Co", "4a", 0, 0, 0], ["Co", "8e", 0.25, 0.25, 0], ["Co", "8f", 0.25, 0.25, 0.25], ["Si", "16m", 0, 0.157, 0.1298]], "relaxed_in": "r²SCAN", "starting_structure": "a calculated one from the Alexandria database"}, "ground_state": {"method": "r²SCAN", "program": "dft", "energy_above_hull_meV_per_atom": 63}, "notes_on_the_results": {"notes": ["By their coarse meshes of k-points, the list's energies can be several meV off.", "This is the lowest state found from 20 collinear starts. The list's distances and energies, per Co, are from rougher runs with fewer k-points, on the structure relaxed from parallel spins. With the two compared states relaxed and with the full k-points, the best other state (spins opposed in all of the Co2–Co2 pairs at 2.82 Å, half of Co1–Co2 at 2.86 Å, none of Co2–Co3 at 3.07 Å and all of Co2–Co2 at 4.97 Å) lies 13.9 meV per Co higher. The list leaves out further states, from +47 up.", "The best other state, which lay at +28 meV per Co in the rougher runs, has relaxed into a structure that differs from the ground state's by a strain of up to 1.9% and shifts of up to 0.04 Å. A start with parallel spins that is relaxed from there reaches no clearly lower form."]}}